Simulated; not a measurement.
{"formula": "MgMn2Fe2(PO4)4", "space_group": "Pm", "property": "magnetic ground state among collinear orders", "method": {"name": "r²SCAN+U (U = 1.7 eV on Mn and 2.5 eV on Fe)", "program": "dft", "known_error": "On oxides and halides with a U in our tests, it told rightly whether a magnet has a net moment or is an antiferromagnet in 158 of 184, missed measured ordered moments by 0.3 μB on average, and gave an order to 10 of 11 that really have none. Its competing phases and elements may have used any of our builds. Put on one zero, their energies agreed within 0.13 meV per atom in nine of ten, but about one magnetic run in fifty ended in another state."}, "notes": ["The moments are spins alone, and a site's is that within a sphere whose radius is about 0.4 of its atom's shortest bond.", "A label such as Mn1 counts that element's sites, in the structure's order."], "caution": "Some of these results are doubtful; see the notes after them.", "values": {"magnetic_order": "antiferromagnetic", "kind_of_order_is_decided_in_this_method": false, "net_moment_μB_per_formula_unit": 0.0, "site_moments_μB": {"Mn1": [4.04, -4.04], "Mn2": [3.68, -3.68], "Fe1": [3.58, -3.58], "Fe2": [3.97, -3.97], "O4": [0.05, -0.05], "O6": [0.08, -0.08], "O8": [0.1, -0.1], "O9": [0.03, -0.03], "O11": [0.04, -0.04]}, "list_of_orders": [{"order": "spins opposed in none of the Mn1–Mn2 pairs at 3.64 Å, all of the Fe1–Fe2 pairs at 3.83 Å, all at 3.97 Å, all of the Fe2–Mn2 pairs at 4.98 Å and all of the Fe2–Mn1 pairs at 5.61 Å", "energy_meV_per_magnetic_atom": -17.5}, {"order": "spins opposed in none of the Mn1–Mn2 pairs at 3.64 Å, all of the Fe1–Fe2 pairs at 3.83 Å, none at 3.97 Å, none of the Fe2–Mn2 pairs at 4.98 Å and all of the Fe2–Mn1 pairs at 5.61 Å", "energy_meV_per_magnetic_atom": -16.2}, {"order": "the ground state's order (spins opposed in none of the Mn1–Mn2 pairs at 3.64 Å, all of the Fe1–Fe2 pairs at 3.83 Å, all at 3.97 Å, none of the Fe2–Mn2 pairs at 4.98 Å and all of the Fe2–Mn1 pairs at 5.61 Å)", "energy_meV_per_magnetic_atom": -15.8}, {"order": "spins opposed in all of the Mn1–Mn2 pairs at 3.64 Å, all of the Fe1–Fe2 pairs at 3.83 Å, all at 3.97 Å, all of the Fe2–Mn2 pairs at 4.98 Å and all of the Fe2–Mn1 pairs at 5.61 Å", "energy_meV_per_magnetic_atom": -12.1}, {"order": "Fe opposed to Mn (spins opposed in none of the Mn1–Mn2 pairs at 3.64 Å, none of the Fe1–Fe2 pairs at 3.83 Å, none at 3.97 Å, all of the Fe2–Mn2 pairs at 4.98 Å and all of the Fe2–Mn1 pairs at 5.61 Å)", "energy_meV_per_magnetic_atom": -3.0}, {"order": "parallel spins", "energy_meV_per_magnetic_atom": 0}]}, "structure": {"cell": {"a": 4.975, "b": 5.883, "c": 10.087, "beta": 91.06}, "sites": [["Mg", "1a", -0.0008, 0, -0.0027], ["Mn", "1a", 0.4082, 0, 0.8114], ["Mn", "1b", 0.8346, 0.5, 0.7588], ["Fe", "1a", 0.9847, 0, 0.3392], ["Fe", "1b", 0.4659, 0.5, 0.2881], ["P", "1a", 0.5244, 0, 0.1588], ["P", "1a", 0.8416, 0, 0.64], ["P", "1b", 0.0286, 0.5, 0.4584], ["P", "1b", 0.3032, 0.5, 0.9641], ["O", "1a", 0.1397, 0, 0.6636], ["O", "1a", 0.2157, 0, 0.1629], ["O", "1a", 0.6093, 0, 0.0117], ["O", "1a", 0.7602, 0, 0.4959], ["O", "1b", 0.0801, 0.5, 0.6078], ["O", "1b", 0.2845, 0.5, 0.1146], ["O", "1b", 0.5908, 0.5, 0.916], ["O", "1b", 0.7278, 0.5, 0.4305], ["O", "2c", 0.1498, 0.2847, 0.9083], ["O", "2c", 0.1749, 0.2991, 0.3868], ["O", "2c", 0.6543, 0.2057, 0.2298], ["O", "2c", 0.7009, 0.1985, 0.7167]], "relaxed_in": "r²SCAN+U (U = 1.7 eV on Mn and 2.5 eV on Fe)", "starting_structure": "a calculated one from the Alexandria database"}, "ground_state": {"method": "r²SCAN+U", "program": "dft", "energy_above_hull_meV_per_atom": 72}, "notes_on_the_results": {"notes": ["By their coarse meshes of k-points, the list's energies can be several meV off.", "The magnetic order is undecided, since the lowest states are too close to rank with confidence. One of them has a net moment of 8.2 μB per formula unit, and the values are for another. Spins are parallel out to 3.67 Å, and opposed in all of the Fe1–Fe2 pairs at 3.83 Å and in all at 3.94 Å.", "This is the lowest state found from 36 collinear starts. The list's distances and energies, per Mn or Fe atom, are from rougher runs with fewer k-points, on the structure relaxed from parallel spins. With the two compared states relaxed and with the full k-points, this state lies 18.6 meV per Mn or Fe atom below parallel spins. The order that is lowest in the list ends 1.1 meV per Mn or Fe atom above this one. The list leaves out further states, from −14.9 up.", "The electrons with a U may settle in several states, and this is the lowest that a search found in this cell.", "The ground state's Fermi level lies about 0.3 eV above a gap of about 0.3 eV, with 2 electrons between them for every 50 atoms, and about 0.3 eV below a gap of about 0.7 eV, with 2 holes between them for every 50 atoms.", "The crystal comes out as a metal with its U, which suits insulators: a U favours moments, and an order of charges or orbitals that would open a gap can be missed."]}}